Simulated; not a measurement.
{"formula": "Mg4HgS5", "space_group": "R3m", "property": "point defect", "of": {"defect": "Li on Hg's site"}, "method": {"name": "HSE06 supercell at one k-point, with the atoms held where r²SCAN left them after a search in PBEsol, and corrected for its size", "program": "VASP 6.6.1, with our DFT code for the band gap and the permittivities, and pydefect 0.10.1 for the correction"}, "notes": ["Charges from +1 to −1 were calculated, in a supercell of 70 atoms whose images lie 10.7 Å apart. There, at one mean-value k-point, away from Γ, VASP relaxed eleven defect structures with PBEsol, and then, with r²SCAN, the best at each charge that the defect held. A relaxation stops, often at its first step in the second functional, once it is predicted to gain under 4 meV more in the first or 8 meV in the second, and that gain is counted. One that runs out of steps may have up to 50 meV left. The size correction (after Kumagai and Oba) uses a static permittivity of 7.3 to 8.7 by axis.", "This Li has no valence electron left to give once the defect's charge is −1, so at +1 the further holes are on the host's atoms. Only the nearest neighbours are listed, so longer bonds may be left out.", "The remaining notes are on the crystal's structure and ground state.", "The gap in r²SCAN is typically 20 to 30% too narrow, by our tests."], "caution": "Some of these results are doubtful; see the notes after them.", "structure": {"cell": {"a": 4.044, "c": 49.432}, "sites": [["Mg", "3a", 0, 0, 0], ["Mg", "3a", 0, 0, 0.1969], ["Mg", "3a", 0, 0, 0.3988], ["Mg", "3a", 0, 0, 0.7978], ["Hg", "3a", 0, 0, 0.597], ["S", "3a", 0, 0, 0.1472], ["S", "3a", 0, 0, 0.3492], ["S", "3a", 0, 0, 0.5454], ["S", "3a", 0, 0, 0.7482], ["S", "3a", 0, 0, 0.9505]], "relaxed_in": "r²SCAN", "starting_structure": "a calculated one from the Alexandria database"}, "values": {"host_band_gap_eV": 2.28, "stable_charges": null, "transition_levels": [{"charges": "+1/-1", "above_valence_band_eV": null, "below_conduction_band_eV": null}]}, "ground_state": {"method": "r²SCAN", "program": "our DFT code", "energy_above_hull_meV_per_atom": 38, "magnetic_order": "none"}, "notes_on_the_results": {"notes": ["VASP then ran HSE06 on two of the defect's structures and on the perfect cell, with the atoms held. Those are the states that were stable in r²SCAN or might become so, and the hybrid hasn't tested any other charge. The valence-band top is the perfect cell's highest level, moved by r²SCAN's step from its k-point to the true top, and the gap of 2.3 eV is HSE06's by our DFT code. These values leave out spin–orbit coupling, which narrows the ground state's gap by 0.03 eV.", "As the Fermi level rises through the gap, the defect's charge seems to go from +1 to −1. (+1/−1) isn't settled: at a charge of 0, the search for a trapped hole found only one that has at most a quarter of its orbital on any one atom, and whose depth this method can't give. Whatever that state's energy, the charges +1 and −1 cross 0.41 eV above the valence-band top and 1.87 eV below the conduction-band bottom, so the acceptor level is at least that deep. The charge of +1 may not be stable at all, since the state at a charge of 0 may lie lower.", "Counting from the valence-band top, the study from r²SCAN's energies, in the same gap, has (+1/−1) unsettled at 0.35 eV. Not all of that study's levels are settled.", "At a charge of −1, it has 4 S at 2.41 Å, where Hg had 4 S at 2.54 Å. At a charge of +1, it has 4 S at 2.29 to 2.41 Å, where Hg had 4 S at 2.54 Å, and lies 0.5 Å off the site, and 2 S atoms have moved 0.9 to 1.0 Å off their sites, and two S have formed a bond of 2.11 Å."], "on_the_method": {"known_error": "Only two deep acceptors' levels were checked, which were 0.06 and 0.13 eV deeper than measured."}}, "run_times": {"this_property": ["Our DFT code, r²SCAN single point (10 atoms, 49 k-points): 8 s on 4 vCPUs (AMD EPYC).", "Our DFT code, HSE06 single point (10 atoms, 49 k-points): 19 s on 16 vCPUs (Intel Xeon).", "Our DFT code, r²SCAN single point with band energies (10 atoms, 100 k-points, bands at 4 k-points): 6 s on 4 vCPUs (AMD EPYC).", "Our DFT code, r²SCAN DFPT Γ-point phonons, permittivity and Born charges with their ground state (10 atoms, 100 k-points, further k-points of its own for the field's response): 55 s on 16 vCPUs (AMD EPYC).", "pydefect, finite-size charge corrections, 18 runs: 2 to 6 s each on 4 vCPUs, summing to 52 s.", "Its runs, timed or not, include those on the perfect crystal, and the semilocal search for the defect's structures."]}}